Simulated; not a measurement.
{"formula": "USe2Cl2", "space_group": "C2/m", "property": "magnetic ground state among collinear orders", "method": {"name": "r²SCAN+rVV10", "program": "dft", "known_error": "On compounds of Ce, Yb and the actinides in our tests, it told rightly whether a magnet has a net moment or is an antiferromagnet in 29 of 41, and gave moments to 30 of 43 that have no magnetic order. Its competing phases and elements may have used any of our builds. Put on one zero, their energies agreed within 0.13 meV per atom in nine of ten, but about one magnetic run in fifty ended in another state."}, "notes": ["The moments are spins alone, and a site's is that within a sphere whose radius is about 0.4 of its atom's shortest bond.", "The values with spin–orbit coupling rest on a further run, with no atom moved and the spins started along c. All the others leave it out. A small change in an actinide's spin doesn't show that the coupling matters little.", "A partly filled 5f shell has several states in r²SCAN, and a calculation can end in one that is up to 0.1 eV per atom above the lowest, with another gap and another ranking of the magnetic orders.", "The moments on uranium are the spins alone, without the orbital moment, which opposes the spin and is usually as large or larger. The real moments on uranium, and their order, may be quite different, or they may vanish.", "r²SCAN puts the filled 5f levels of uranium too high and the empty ones too low, so the real gap may be much wider than r²SCAN's, as it was by 1.5 to 2 eV in our tests of three dioxides."], "caution": "Some of these results are doubtful; see the notes after them.", "values": {"magnetic_order": "antiferromagnetic", "kind_of_order_is_decided_in_this_method": true, "net_moment_μB_per_formula_unit": 0.0, "site_moments_μB": {"U": [1.98, -1.98]}, "with_spin_orbit": {"sizes_of_spin_moments_μB": {"U": 1.84}}, "without_it_on_the_same_k_points": {"sizes_of_spin_moments_μB": {"U": 1.98}}, "list_of_orders": [{"order": "spins opposed in all of the U–U pairs at 3.87 Å, none at 4.31 Å and none at 6.82 Å", "energy_meV_per_magnetic_atom": -4.1}, {"order": "the ground state's order (spins opposed in all of the U–U pairs at 3.87 Å, none at 4.31 Å and half at 6.82 Å)", "energy_meV_per_magnetic_atom": -4.1}, {"order": "spins opposed in all of the U–U pairs at 3.87 Å, half at 4.31 Å and half at 6.82 Å", "energy_meV_per_magnetic_atom": -2.6}, {"order": "spins opposed in all of the U–U pairs at 3.87 Å, half at 4.31 Å and all at 6.82 Å", "energy_meV_per_magnetic_atom": -2.2}, {"order": "parallel spins", "energy_meV_per_magnetic_atom": 0}]}, "structure": {"cell": {"a": 6.82, "b": 13.014, "c": 6.811, "beta": 112.08}, "sites": [["U", "4g", 0, 0.1487, 0], ["Se", "4i", 0.1419, 0, 0.3467], ["Se", "4i", 0.3461, 0, 0.1377], ["Cl", "8j", 0.2751, 0.2895, 0.2469]], "relaxed_in": "r²SCAN+rVV10", "starting_structure": "a calculated one from the Open Quantum Materials Database"}, "ground_state": {"method": "r²SCAN+rVV10", "program": "dft", "energy_above_hull_meV_per_atom": 0}, "notes_on_the_results": {"notes": ["By their coarse meshes of k-points, the list's energies can be several meV off.", "Spins are opposed in all of the U–U pairs at 3.87 Å and in none at 4.31 Å.", "This is the lowest state found from 18 collinear starts. The list's distances and energies, per U, are from rougher runs with fewer k-points, on the structure relaxed from parallel spins. With the two compared states relaxed and with the full k-points, this state lies 4.3 meV per U below parallel spins. The list leaves out further states, from −2.2 up."]}}